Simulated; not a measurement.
{"formula": "Na3Er2TmO6", "space_group": "C2/m", "property": "band gap", "method": {"name": "HSE06, without phonons or spin–orbit coupling", "program": "our DFT code", "known_error": "In our tests on crystals other than halides to which it gave 4 to 6 eV, HSE06 missed 14 measured band gaps by 0.4 eV on average, nearly always too narrow, and 28 edges of absorption by as much, either way."}, "notes": ["Real 4f levels can lie within the gap, and absorb light below it.", "The remaining notes are on the crystal's structure and ground state.", "Er and Tm are calculated as trivalent, with their 4f electrons held in the core, so those moments and levels are left out. Their PAW files are pslibrary's, regenerated with an added f projector that was set by agreement with VASP.", "Tm's empty 4f level may really lie below the conduction band, and narrow the gap."], "structure": {"cell": {"a": 5.8, "b": 10.047, "c": 5.809, "beta": 109.44}, "sites": [["Na", "2a", 0, 0, 0], ["Na", "4g", 0, 0.334, 0], ["Er", "4h", 0, 0.1667, 0.5], ["Tm", "2d", 0, 0.5, 0.5], ["O", "4i", 0.2386, 0, 0.7107], ["O", "8j", 0.2361, 0.3342, 0.7109]], "relaxed_in": "r²SCAN", "starting_structure": "a calculated one from the Alexandria database"}, "values": {"band_gap_eV": 5.89, "gap_type": "direct", "valence_top_at": "Γ", "conduction_bottom_at": "Γ", "least_direct_gap_eV": 5.89}, "ground_state": {"method": "r²SCAN", "program": "our DFT code", "energy_above_hull_meV_per_atom": 5, "band_gap_eV": 5.01, "magnetic_order_without_4f_moments": "none"}, "run_times": {"this_property": ["Our DFT code, HSE06 single point with band energies (12 atoms, 36 k-points, bands at 5 k-points): 69 s on 16 vCPUs (Intel Xeon)."]}}